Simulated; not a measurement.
{"formula": "Sc3Ru2RhGa3", "space_group": "P-62m", "property": "Bader charges", "method": {"name": "r²SCAN, with Bader's analysis of the density", "program": "our DFT code", "known_error": "In our tests on over 100 crystals, our DFT code's and VASP's mean charges of an element differed by 0.01 e in the median, and by about 0.3 e at most, in perchlorates, where our DFT code's match a calculation with all the electrons."}, "notes": ["A Bader charge is not an oxidation state: in a salt it's usually smaller, and in an alloy it also counts how the atoms share the space.", "Our own script averages the atoms' charges, and gives any maximum of the density on a bond between two like atoms of a non-metal or metalloid to those atoms.", "Electrons between the atoms, as in an electride, count as an atom's unless the density has a maximum there."], "structure": {"cell": {"a": 7.185, "c": 3.328}, "sites": [["Sc", "3f", 0.3916, 0, 0], ["Ru", "2d", "1/3", "2/3", 0.5], ["Rh", "1a", 0, 0, 0], ["Ga", "3g", 0.7237, 0, 0.5]], "relaxed_in": "r²SCAN", "starting_structure": "a calculated one from the Open Quantum Materials Database"}, "values": {"mean_charges_e": {"Sc": 1.54, "Ru": -1.55, "Rh": -1.2, "Ga": -0.11}, "mean_basin_volumes_Å3": {"Sc": 10.6, "Ru": 23.5, "Rh": 20.5, "Ga": 16.5}}, "ground_state": {"method": "r²SCAN", "program": "our DFT code", "energy_above_hull_meV_per_atom": 68, "magnetic_order": "none"}, "run_times": {"this_property": ["Our DFT code, r²SCAN single point with Bader charges (9 atoms, 735 k-points): 33 s on 4 vCPUs (AMD EPYC)."]}}